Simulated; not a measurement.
{"series": "Sc(cyclo[CCHCHCHCH])Cp2* (Cp is cyclopentadienyl, C5H5), on the clean faces of conductors", "what_changes": "the face", "about": "These values are gathered from the members' own records, and the series may have further members that aren't given here. A pair of members is compared in the methods that have both. The methods disagree on it if two put it in opposite orders, each by more than any stated margin, and it's otherwise too close to tell if one is within that margin. Signs are counted likewise. A percentage is null where the mean size is within the margin. Agreement between methods doesn't show that they're right.", "quantities": [{"quantity": "the energy of Sc(solid) + 15 CH4(g) → Sc(cyclo[CCHCHCHCH])Cp2* + 23 H2(g), in eV", "methods_and_checks": ["Plane-wave PAW DFT. rev-vdW-DF2 made the structures and vibrations, from starts that learned potentials proposed, and r²SCAN+rVV10, optB88-vdW and RPBE are single points on those structures. optB88-vdW is close kin to rev-vdW-DF2, so their agreement shows little, and RPBE has no dispersion, so it binds large fragments too weakly. A star marks what is adsorbed. Each fragment is alone in its cell on a clean face, where a film that grows is crowded and rough. Energies are electronic, with no zero-point energy unless they say so. Against 9 binding energies of H, O and small molecules on Ru, Rh and Ir, derived from measurements, the mean absolute error was 0.33 eV (29% of the mean size) in rev-vdW-DF2, 0.49 (43%) in r²SCAN+rVV10, 0.33 (29%) in optB88-vdW and 0.29 (25%) in RPBE. In rev-vdW-DF2, all of them were too strong. RPBE's error is mostly that of NH₃ and two alkanes, which it binds too weakly or not at all. In rev-vdW-DF2, 7 differences between them of over 0.2 eV (0.61 on average) were 25% off, and 100% had the right sign. So rev-vdW-DF2 missed our pass mark (0.2 eV and 25%, with differences under 50% off and 85% right in sign). Trends between faces are barely tested. No measured case had a halogen, a precursor or a large ligand, or was on Mo or a compound. In all 26 whole reactions that were checked against tabulated enthalpies (of metal halides, carbonyls and RuO₄), all four methods put the way from the gaseous precursor to the film too far uphill, by a mean 1.6 to 1.9 eV a molecule (47% to 57% of the mean size). Their spread doesn't show this error, and how it's shared among the steps is unknown."], "members": [{"member": "Al₃Sc(111)", "note": "It moves an atom of the slab by 0.87 Å, so it doesn't simply lie on the face as that was cut. It has a ring that lies on the slab, and holds its Sc by only one carbon, so it's well on the way to splitting.", "rev-vdW-DF2": 12.67, "r²SCAN+rVV10": 14.73, "optB88-vdW": 12.49, "RPBE": 17.14}, {"member": "ScSi(010)", "note": "It has a ring that lies on the slab, and holds its Sc by only one carbon, so it's well on the way to splitting.", "rev-vdW-DF2": 12.31, "r²SCAN+rVV10": 14.27, "optB88-vdW": 11.99, "RPBE": 16.93}], "agreement": {"margin": 0.05, "all methods but RPBE": {"on_each_member's_sign": {"agree": 2, "disagree": 0}, "on_each_pair's_order": {"agree": 1, "disagree": 0}}, "all methods": {"on_each_member's_sign": {"agree": 2, "disagree": 0}, "on_each_pair's_order": {"agree": 1, "disagree": 0}}, "r²SCAN+rVV10 against rev-vdW-DF2": {"on_each_member's_sign": {"agree": 2, "disagree": 0}, "on_each_pair's_order": {"agree": 1, "disagree": 0}, "mean_difference": 2.01, "mean_absolute_difference_as_percent_of_the_mean_size": 16.1, "mean_absolute_difference_in_changes_between_members_as_percent_of_their_mean_size": 27.8}, "optB88-vdW against rev-vdW-DF2": {"on_each_member's_sign": {"agree": 2, "disagree": 0}, "on_each_pair's_order": {"agree": 1, "disagree": 0}, "mean_difference": -0.25, "mean_absolute_difference_as_percent_of_the_mean_size": 2.0, "mean_absolute_difference_in_changes_between_members_as_percent_of_their_mean_size": 38.9}, "RPBE against rev-vdW-DF2": {"on_each_member's_sign": {"agree": 2, "disagree": 0}, "on_each_pair's_order": {"agree": 1, "disagree": 0}, "mean_difference": 4.54, "mean_absolute_difference_as_percent_of_the_mean_size": 36.4, "mean_absolute_difference_in_changes_between_members_as_percent_of_their_mean_size": 41.7}}}]}